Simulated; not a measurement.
{"formula": "C8H10MnN4O6", "space_group": "P2_1/c", "property": "Bader charges", "method": {"name": "r²SCAN+rVV10, with Bader's analysis of the density", "program": "our DFT code", "known_error": "In our tests on over 100 crystals, our DFT code's and VASP's mean charges of an element differed by 0.01 e in the median, and by about 0.3 e at most, in perchlorates, where our DFT code's match a calculation with all the electrons."}, "notes": ["Sites are numbered by element in the order of the structure's list, and are given only where an element's atoms differ by 0.05 e or more.", "A Bader charge is not an oxidation state: in a salt it's usually smaller, and in an alloy it also counts how the atoms share the space.", "Our own script averages the atoms' charges, and gives any maximum of the density on a bond between two like atoms of a non-metal or metalloid to those atoms.", "The remaining notes are on the crystal's structure and ground state.", "Without a U, the gap in r²SCAN+rVV10 of a compound with moments on an open d shell can be several times too narrow.", "r²SCAN+rVV10 can choose the wrong magnetic order, or give one to a crystal that really has none."], "caution": "The crystal's structure or ground state is in some doubt; see the notes after the results.", "structure": {"cell": {"a": 5.046, "b": 11.635, "c": 9.096, "beta": 98.35}, "sites": [["Mn", "2a", 0, 0, 0], ["C", "4e", 0.0169, 0.2482, 0.9105], ["C", "4e", 0.0582, 0.6357, 0.0871], ["C", "4e", 0.2166, 0.1904, 0.8311], ["C", "4e", 0.2404, 0.6319, 0.988], ["O", "4e", 0.2424, 0.0822, 0.8513], ["O", "4e", 0.3096, 0.0255, 0.1899], ["O", "4e", 0.3488, 0.2508, 0.2527], ["N", "4e", 0.1134, 0.6857, 0.4985], ["N", "4e", 0.2669, 0.7395, 0.9384], ["H", "4e", -0.0084, 0.5652, 0.1492], ["H", "4e", 0.3381, 0.1062, 0.221], ["H", "4e", 0.3484, 0.5624, 0.9456], ["H", "4e", 0.3882, 0.7386, 0.362], ["H", "4e", 0.4834, 0.5124, 0.6844]], "relaxed_in": "r²SCAN+rVV10", "starting_structure": "a measured one from the Crystallography Open Database"}, "values": {"mean_charges_e": {"Mn": 1.57, "C": 0.66, "O": -1.29, "N": -0.81, "H": 0.42}, "charges_of_unlike_sites_e": {"C1": 0.47, "C2": -0.02, "C3": 1.75, "C4": 0.43, "N1": -0.77, "N2": -0.85, "H1": 0.13, "H2": 0.64, "H3": 0.13, "H4": 0.54, "H5": 0.65}, "mean_basin_volumes_Å3": {"Mn": 10.5, "C": 9.0, "O": 16.4, "N": 12.3, "H": 3.3}}, "ground_state": {"method": "r²SCAN+rVV10", "program": "our DFT code", "energy_above_hull_meV_per_atom": 177, "magnetic_order": "antiferromagnetic", "kind_of_order_is_decided_in_this_method": false}, "notes_on_the_results": {"notes": ["The remaining notes are on the crystal's structure and ground state.", "Its volume ends 7% smaller than in the measured structure from which it began. The calculation leaves out thermal and zero-point expansion.", "The magnetic order is undecided, since the lowest states are too close to rank with confidence.", "The gap depends on the order: in r²SCAN+rVV10 and on the same k-points, another state, with a net moment of 5.0 μB per formula unit, has a gap that is 0.07 eV narrower."]}, "run_times": {"this_property": ["Our DFT code, r²SCAN+rVV10 single point with Bader charges (58 atoms, 84 k-points, spin-polarised): 2.4 min on 16 vCPUs (Intel Xeon)."]}}